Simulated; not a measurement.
{"subject": "Diffusion of one Ta adatom on Rh(111) under 3% of biaxial tension", "series": ["Adatoms on Rh(111) under 3% of biaxial tension, in which the adatom changes", "Ta adatoms on Rh(111), under strain, in which the biaxial strain changes"], "substrate": "The cell has Rh₆₄ and one adatom, in 11.01 × 11.01 Å at 60°, and is 22.1 Å high. It was cut from the fcc crystal (a = 3.780 Å in PBEsol), with close-packed rows along x, and its lowest 32 atoms are held. The clean slab was relaxed in each semilocal method, also from one random shake, which found nothing lower by over 0.02 eV. No other reconstruction was tried, whatever the real face does.", "method": {"PBEsol": "Plane-wave PAW in the DFT code, with a cutoff of 420 eV (the middle of a smooth one), 3 × 3 k-points centred on Γ, Gaussian smearing of 0.15 eV extrapolated to zero, and a dipole correction. Sites and saddles were run without spin, unless a test of each found a lower magnetic state. Each site and saddle is converged to 0.03 eV/Å on DFT's own forces, and each saddle's DFT curvature along its path is negative or nearly zero, unless a doubt says otherwise. Forces had an SCF tolerance of 1e-6 eV an atom, which is looser than the default. Each energy had the default, and the program's search for lower electronic states. In a magnetic slab that search keeps the order of the slab's moments.", "r²SCAN+rVV10": "Converged in the same way at its own lattice constant (+0.2%), with a cutoff of 450 eV. Its points began at PBEsol's, and it had no search of its own for other sites or paths.", "RPBE": "Converged in the same way at its own lattice constant (+1.9%), with a cutoff of 420 eV. Its points began at PBEsol's, and it had no search of its own for other sites or paths.", "search": "The learned potential PET-MAD-S v1.6.0, corrected to this case's 12 PBEsol points, proposed the structures. From 6 unlike places it found 2 sites and traced 2 paths between sites, and 4 exchanges with one surface atom, of which DFT followed the lowest if it came within about 0.6 eV of the hops. Every energy here is DFT's, but which sites a saddle joins, and the stability of each point in other directions, rest on that corrected potential. An exchange that DFT didn't follow can still end far below the adatom's lowest site.", "left_out": "The energies have no zero-point or thermal part, and no spin–orbit coupling. The cell is neutral, and the surface has no defects but those named."}, "known_errors": ["No measurement on a strained, capped, alloyed or partly covered metal was compared. Against 87 measured barriers on flat faces, mostly of metals, r²SCAN+rVV10's median error is 26% (0.08 eV), more often too high than too low, which misses our mark of 20%. Between cases that share an adatom or a substrate and differ by over 0.1 eV, it has the right order in 169 of 186 pairs, with a mean error of 47% of the mean difference. The measurements have errors too, and those of different laboratories sometimes differ severalfold. On the 67 that all three have, the median errors are 25% in r²SCAN+rVV10, 26% in PBEsol and 19% in RPBE.", "Against 26 measured adsorption energies of metal atoms, nearly all on metals, r²SCAN+rVV10's median error is 26% (0.53 eV; always guessing the measured median gives 15%), and it binds too strongly in 21. That misses our mark of 10%.", "A harder search from other starts, begun on another potential, was made for 24 random cases of this sort. It changed none of 31 barriers by over 0.03 eV, and 2 more had a value in only one of the searches. Rearranged structures are only met by chance, and it met one over 0.1 eV below the usual search's lowest in 1 of those cases. In one its lowest site was 1.6 eV (20%) higher.", "In 15 random cases on flat metals, two more layers with a finer k-mesh and more vacuum changed barriers by a mean of 0.01 eV (2% of their mean size) and at most 0.03 eV, and adsorption energies by a mean of 0.04 eV (1% or less of their mean size) and at most 0.14 eV. In 1 case the larger cell gave no barrier. In one more the two cells' lowest sites were unlike structures, 2.8 eV apart.", "In 11 random cases on flat metals, a wider cell changed barriers by a mean of 0.01 eV (3% of their mean size) and at most 0.07 eV, and adsorption energies by a mean of 0.04 eV (1% of their mean size) and at most 0.11 eV. In one more the two cells' lowest sites were unlike structures, 1.1 eV apart."], "meanings": "An adsorption energy is from the clean slab and the free atom, and is negative where the atom binds. A barrier for hopping is the highest saddle on the lowest route that was found from the adatom's lowest site to a copy of it, less that site's energy. A structure counts as rearranged, and not as a site, if an atom of the slab has left its place, or if the adatom lies over 2 Å below where it would touch the slab from above (by covalent radii).", "doubts": ["Some of these results are doubtful; see the notes after them."], "energies_eV": {"barrier for hopping, in the easiest direction": {"PBEsol": 0.409, "r²SCAN+rVV10": 0.417, "RPBE": 0.376}, "adsorption energy": {"PBEsol": -9.017, "r²SCAN+rVV10": -8.338, "RPBE": -7.522}}, "agreement_between_methods": ["The barrier for hopping spans 0.041 eV among these 3 methods, or 10% of their mean size.", "The adsorption energy spans 1.495 eV among these 3 methods, or 18% of their mean size.", "They agree on the sign of each energy that more than one of them gives."], "rates_per_second": {"about": "At 25, 100, 250 and 400 °C, for crossing one copy of that saddle from the site that its barrier counts from, by transition-state theory with no tunnelling or recrossing. Every method takes PBEsol's prefactors, which treat the adatom alone, on a held slab, as a quantum harmonic oscillator. The prefactors haven't been checked against measurements, and an error of 0.1 eV in a barrier changes a rate 49-fold at 25 °C and 5.6-fold at 400 °C.", "hopping, in the easiest direction": {"prefactor": "2.3e12, 2.3e12, 2.3e12, 2.3e12 (from vibrations of 3.0, 3.0 and 5.5 THz at the site, and 4.0 and 5.4 THz across the saddle)", "PBEsol": "2.8e5, 6.9e6, 2.6e8, 2.0e9", "r²SCAN+rVV10": "2.1e5, 5.4e6, 2.2e8, 1.7e9", "RPBE": "1.0e6, 1.9e7, 5.5e8, 3.5e9", "fastest_over_slowest": "4.9, 3.6, 2.5, 2"}}, "routes_in_PBEsol": {"barrier for hopping, in the easiest direction": "Routes of this height span the whole plane. On the corrected potential one of them has 2 moves, of 1.6 and 1.6 Å, and advances by (-2.8, 0.0) Å."}, "sites_and_saddles_in_PBEsol": {"lowest site": {"place": "an hcp hollow (above an atom of the second layer)", "nearest_neighbours_A": "3 Rh at 2.33", "height_over_the_clean_slab's_outermost_atom_A": 1.61, "most_displaced_atom_of_the_slab": "Rh, by 0.17 Å", "adatom's_Bader_charge_e": 1.04, "adatom's_Hirshfeld_moment_muB": 0.0, "change_in_the_work_function_eV": -0.75, "atoms_around_the_adatom_A": "Ta 0.00 0.00 0.00; Rh 0.00 -1.74 -1.54; Rh 1.51 0.87 -1.54; Rh -1.51 0.87 -1.54; Rh 2.78 -1.60 -1.58; Rh 0.00 3.21 -1.58; Rh -2.78 -1.60 -1.58; Rh 0.00 0.00 -3.70"}, "saddle of the hop": {"energy_over_the_lowest_site_eV": 0.409, "place": "a bridge", "nearest_neighbours_A": "2 Rh at 2.26, 1 Rh at 2.61", "height_over_the_clean_slab's_outermost_atom_A": 1.58, "most_displaced_atom_of_the_slab": "Rh, by 0.25 Å", "adatom's_Bader_charge_e": 1.03, "adatom's_Hirshfeld_moment_muB": 0.0, "change_in_the_work_function_eV": -0.72, "adatom's_rough_share_of_the_motion_along_the_path": 0.84, "atoms_around_the_adatom_A": "Ta 0.00 0.00 0.00; Rh 0.70 1.48 -1.56; Rh -0.93 -1.34 -1.56; Rh 1.89 -1.09 -1.43; Rh -2.15 1.24 -1.48; Rh -0.80 0.46 -3.66; Rh 3.37 1.30 -1.56; Rh 0.56 -3.56 -1.56; Rh -0.83 3.70 -1.57; Rh -3.62 -1.14 -1.57; Rh 1.93 0.47 -3.69; Rh 0.56 -1.90 -3.69"}, "other site 1": {"energy_over_the_lowest_site_eV": 0.254, "place": "an fcc hollow (above no atom of the second layer)", "nearest_neighbours_A": "3 Rh at 2.31", "height_over_the_clean_slab's_outermost_atom_A": 1.62, "most_displaced_atom_of_the_slab": "Rh, by 0.19 Å", "adatom's_Bader_charge_e": 1.05, "adatom's_Hirshfeld_moment_muB": 0.0, "change_in_the_work_function_eV": -0.7, "atoms_around_the_adatom_A": "Ta 0.00 0.00 0.00; Rh -1.51 -0.87 -1.52; Rh 1.51 -0.87 -1.52; Rh 0.00 1.75 -1.52; Rh 2.79 1.61 -1.59; Rh -2.79 1.61 -1.59; Rh 0.00 -3.22 -1.59; Rh 1.36 0.79 -3.71; Rh 0.00 -1.58 -3.71; Rh -1.36 0.79 -3.71"}}, "clean_surface": {"work_function_eV": {"PBEsol": 5.21, "r²SCAN+rVV10": 5.06, "RPBE": 4.87}, "top_layer's_d_band_centre_from_the_Fermi_level_eV": {"PBEsol": {"Rh": -1.69}}, "largest_Hirshfeld_moment_of_an_atom_muB": {"PBEsol": 0.0, "r²SCAN+rVV10": 0.75, "RPBE": 0.0}}, "free_atom": {"moment_muB": {"PBEsol": 3.0, "r²SCAN+rVV10": 3.0, "RPBE": 3.0}}, "notes_on_the_results": {"doubts": ["The clean slab is magnetic in r²SCAN+rVV10 (up to 0.75 μB on an atom), but not in PBEsol and RPBE. That magnetism may be an error of the functional, which its values then carry."]}, "run_times": ["r²SCAN+rVV10 relaxation of a bulk metal in the DFT code (1 atoms): 9 s on 8 vCPUs (AMD EPYC).", "r²SCAN+rVV10 relaxation of a clean slab (64 atoms): 1,009 s on 16 vCPUs (AMD EPYC).", "PBEsol relaxation of a bulk metal in the DFT code (1 atoms): 8 s on 8 vCPUs (AMD EPYC).", "PBEsol relaxation of a clean slab, 2 runs (64 atoms): 43 to 320 s each on 16 vCPUs (AMD EPYC).", "search for sites and paths on the learned potential PET-MAD-S v1.6.0 (65 atoms): 146 s on 8 vCPUs (Intel Xeon).", "PBEsol single points that steer the search in the DFT code, 2 runs (65 atoms): 13 to 26 s each on one H100.", "search for sites and paths on the learned potential PET-MAD-S v1.6.0, corrected to the DFT points so far, 2 runs (65 atoms): 135 to 143 s each on 8 vCPUs (AMD EPYC, Intel Xeon).", "PBEsol points that settle a minimum, and its search for lower states, in the DFT code, 2 runs (65 atoms): 36 s each on one H100.", "PBEsol points that settle a saddle, and its search for lower states, in the DFT code (65 atoms): 37 s on one H100.", "PBEsol single point of a clean slab, with the search for lower states, in the DFT code (64 atoms): 459 s on 16 vCPUs (Intel Xeon).", "PBEsol states of a free atom in the DFT code (1 atoms): 16 s on 8 vCPUs (AMD EPYC).", "PBEsol single points for the adatom's vibrations in the DFT code, 2 runs (65 atoms): 17 to 23 s each on one H100.", "r²SCAN+rVV10 single point of a clean slab, with the search for lower states, in the DFT code (64 atoms): 420 s on 16 vCPUs (Intel Xeon).", "r²SCAN+rVV10 states of a free atom in the DFT code (1 atoms): 49 s on 8 vCPUs (AMD EPYC).", "r²SCAN+rVV10 points that settle a minimum, and its search for lower states, in the DFT code, 2 runs (65 atoms): 44 to 52 s each on one H100.", "r²SCAN+rVV10 points that settle a saddle, and its search for lower states, in the DFT code (65 atoms): 50 s on one H100.", "RPBE relaxation of a bulk metal in the DFT code (1 atoms): 8 s on 8 vCPUs (AMD EPYC).", "RPBE relaxation of a clean slab, 2 runs (64 atoms): 197 to 664 s each on 16 vCPUs (AMD EPYC, Intel Xeon).", "RPBE single point of a clean slab, with the search for lower states, in the DFT code (64 atoms): 1,403 s on 16 vCPUs (Intel Xeon).", "RPBE states of a free atom in the DFT code (1 atoms): 17 s on 8 vCPUs (AMD EPYC).", "RPBE points that settle a minimum, and its search for lower states, in the DFT code, 2 runs (65 atoms): 32 to 38 s each on one H100.", "RPBE points that settle a saddle, and its search for lower states, in the DFT code (65 atoms): 44 s on one H100."]}